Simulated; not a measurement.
{"formula": "GaSnI2Cl", "space_group": "Cmcm", "property": "electric field gradients and quadrupole couplings", "method": {"name": "r²SCAN+rVV10", "program": "dft", "known_error": "In our tests on 74 crystals, 83 quadrupole couplings of various elements lay typically 10% from the measured ones, and within 25% four times in five, though small ones can be far off."}, "notes": ["The gradients are for atoms at rest. Vzz is the tensor's principal value of largest size. A coupling is the size of eQVzz/h, for the isotope's tabulated quadrupole moment Q (Stone, IAEA, INDC(NDS)-0833, 2021).", "Spin–orbit coupling is left out, which can move the gradients at and beside Sn and I. In our tests it moved some heavy elements' by next to nothing, and Bi's in Bi₂Se₃ by over half.", "The remaining notes are on the crystal's structure and ground state.", "The gap of a halide in r²SCAN+rVV10 is typically 25 to 35% too narrow, by our tests.", "With spin–orbit coupling a gap in r²SCAN+rVV10 is usually too narrow, so it needn't be nearer the real one than the gap without."], "structure": {"cell": {"a": 4.466, "b": 14.562, "c": 10.443}, "sites": [["Ga", "4c", 0, 0.2838, 0.25], ["Sn", "4a", 0, 0, 0], ["I", "8f", 0, 0.3539, 0.5608], ["Cl", "4c", 0, 0.9189, 0.25]], "relaxed_in": "r²SCAN+rVV10", "starting_structure": "a calculated one from the Alexandria database"}, "values": {"sites": {"Ga": {"Vzz_1e21_V_per_m2": -1.14, "asymmetry": 0.21, "isotope": "69Ga", "quadrupole_coupling_size_MHz": 4.71, "highest_NQR_line_MHz": 2.37}, "Sn": {"Vzz_1e21_V_per_m2": 9.69, "asymmetry": 0.07}, "I": {"Vzz_1e21_V_per_m2": -17.6, "asymmetry": 0.11, "isotope": "127I", "quadrupole_coupling_size_MHz": 293, "highest_NQR_line_MHz": 87.6}, "Cl": {"Vzz_1e21_V_per_m2": 4.29, "asymmetry": 0.43, "Vzz_axis": "along c", "isotope": "35Cl", "quadrupole_coupling_size_MHz": 8.47, "highest_NQR_line_MHz": 4.36}}}, "ground_state": {"method": "r²SCAN+rVV10", "program": "dft", "energy_above_hull_meV_per_atom": 95, "magnetic_order": "none"}, "notes_on_the_results": {"notes": ["By Löwdin's projections, Cl's p orbital along the axis of Vzz holds 1.75 electrons, and the two across it 1.83 each on average. These counts move charge from anions to cations, so they compare only between sites with like neighbours, and to about 0.03 electron. In our tests an imbalance of under 0.2 electron followed the gradient poorly."]}, "run_times": {"this_property": ["r²SCAN+rVV10 single point with electric field gradients (10 atoms, 120 k-points): 38 s on 4 vCPUs (Intel Xeon).", "r²SCAN+rVV10 single point (10 atoms, 120 k-points): 50 s on 4 vCPUs (Intel Xeon).", "Together these used 5.9 vCPU-minutes."]}}